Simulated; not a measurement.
{"formula": "W2Fe5AlB2", "space_group": "P4/mbm", "property": "orbital make-up of the electronic states", "method": {"name": "r²SCAN, with Löwdin's projections of the states", "program": "our DFT code", "known_error": "In our tests on 61 crystals, our DFT code and VASP agreed within 0.05 eV on a centre and 1 point on a share nine times in ten, but another choice of orbitals often changes a share by 10 to 60% of itself, and typically moves a centre by 0.1 eV, or by 0.3 for an early metal's d and 0.7 for a metal's p."}, "notes": ["Our DFT code projects the states on free atoms' orbitals, made orthogonal by Löwdin's method, and our own script averages over energy, so counts and shares are approximate.", "A shell's centre is the mean energy of the middle 80% of its filled states, over all its element's atoms, and its marks are the means around their 10% and 90% points. Its count includes its share of the bonds, so a formally empty shell has one too.", "Energies are from the Fermi level, and states are counted down to −12 eV, or −17 for W 5d, Al 3p and B 2p. A shell may have gaps between its marks, so its centre is a mean and needn't be a level. Weight in a distant band can pull a mark far out, and the centre too.", "Densities of states are of both spins, and are converged to about 5%, except beside narrow peaks and in dips. Those at the Fermi level are averaged over about 0.1 eV, so beside a steep edge they take in its tail.", "The rest of the states lies in shells that aren't named, such as most elements' outer s, or in no orbital, as between the atoms. Most metals' empty p shells aren't projected on, so their neighbours' counts and shares take in part of that weight.", "These states are calculated without spin–orbit coupling, which would split W 5d.", "The remaining notes are on the crystal's structure and ground state.", "r²SCAN puts the magnetic metals Cr, Fe and Co too low in energy beside many of their compounds, so one that has been made can seem unstable, most of all where that element is among its competing phases."], "caution": "The crystal's structure or ground state is in some doubt; see the notes after the results.", "values": {"filled_shells": {"W 5d": {"electrons_per_atom": 4.8, "centre_eV": -3.43, "lower_mark_eV": -6.3, "upper_mark_eV": -1.1}, "Fe 3d": {"electrons_per_atom": 6.9, "centre_eV": -2.31, "lower_mark_eV": -4.9, "upper_mark_eV": -0.7}, "Al 3p": {"electrons_per_atom": 2.4, "centre_eV": -4.06, "lower_mark_eV": -7.5, "upper_mark_eV": -1.8}, "B 2p": {"electrons_per_atom": 2.7, "centre_eV": -4.82, "lower_mark_eV": -7.4, "upper_mark_eV": -2.3}}, "states_at_the_fermi_level_per_eV_per_atom": 0.34, "mean_states_per_eV_per_atom_in_ranges_from_the_fermi_level": {"−1.5 to 0 eV": 0.93, "−0.3 to 0 eV": 0.32, "0 to 0.3 eV": 0.22, "0 to 1.5 eV": 0.71}, "shares_at_the_fermi_level_percent": {"Fe 3d": 68, "W 5d": 20, "B 2p": 4, "Al 3p": 1, "the rest": 7}, "states_at_the_fermi_level_per_eV_per_atom_of_its_element": {"W 5d": 0.34, "Fe 3d": 0.47, "Al 3p": 0.045, "B 2p": 0.065}}, "structure": {"cell": {"a": 8.634, "c": 2.799}, "sites": [["W", "4g", 0.1781, 0.6781, 0], ["Fe", "2c", 0, 0.5, 0.5], ["Fe", "8j", 0.0667, 0.2192, 0.5], ["Al", "2a", 0, 0, 0], ["B", "4g", 0.3781, 0.8781, 0]], "relaxed_in": "r²SCAN", "starting_structure": "a calculated one from the Alexandria database"}, "ground_state": {"method": "r²SCAN", "program": "our DFT code", "energy_above_hull_meV_per_atom": 136, "magnetic_order": "antiferromagnetic"}, "notes_on_the_results": {"notes": ["Within 1.5 eV of the Fermi level the density of states, per eV and atom and averaged over about 0.1 eV, is highest (1.44) at −1.10 eV. Within 1.5 eV of the Fermi level it is lowest (0.18) at +0.20 eV.", "The remaining notes are on the crystal's structure and ground state.", "DFT often gives a metal weak moments that the real one lacks, so this one's may not be real."]}, "run_times": {"this_property": ["Our DFT code, r²SCAN single point with density of states (40 atoms, 112 k-points, 768-point k-mesh for the density of states, spin-polarised): 6.1 min on 16 vCPUs (AMD EPYC)."]}}